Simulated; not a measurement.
{"formula": "FeGe2", "space_group": "I4/mcm", "property": "relaxed structure and ground state", "method": {"name": "PBE", "program": "VASP 6.6.1", "in_general": "The crystal is relaxed with density functional theory in VASP, a plane-wave PAW code, using PBE, a GGA functional, with spin. DFT starts from a learned potential's guess (PET-MAD or PET-OMat) where that lies near the starting structure, and from the starting structure too where the guess goes far. A few collinear magnetic orders are tried wherever a moment survives, and the relaxation keeps the starting symmetry unless such an order lowers it. All this is at 0 K, for perfectly ordered crystals, without zero-point energy, spin–orbit coupling, a Hubbard U or long-range dispersion forces. VASP gives the energies, forces and stresses, and our own optimiser moves the atoms and the cell, with the stress corrected for the finite cutoff."}, "values": {"volume_Å3_per_atom": 14.41, "density_g_per_cm3": 7.72, "formation_energy_eV_per_atom": -0.064, "band_gap_eV": 0.0, "magnetic_order": "antiferromagnetic", "net_spin_moment_μB_per_formula_unit": 0.0, "largest_atomic_spin_moment_μB": 1.43}, "structure": {"cell": {"a": 5.917, "c": 4.94}, "sites": [["Fe", "4a", 0, 0, 0.25], ["Ge", "8h", 0.1563, 0.6563, 0]], "relaxed_in": "PBE", "starting_structure": "a calculated one from the Materials Project", "before_relaxation": {"space_group": "I4/mcm", "cell": {"a": 5.919, "c": 4.903}, "sites": [["Fe", "4a", 0, 0, 0.25], ["Ge", "8h", 0.1549, 0.6549, 0]]}}, "notes_on_the_results": {"notes": ["Relaxed FeGe₂: space group I4/mcm, 6 atoms in the primitive cell, 14.41 Å³ per atom, 7.72 g/cm³", "Neighbours: Fe has 2 Fe at 2.47 Å and 8 Ge at 2.55 Å. Ge has 4 Fe at 2.55 Å and 3 Ge (1 at 2.62 and 2 at 2.93 Å).", "Formation energy: −0.064 eV per atom, from ferromagnetic bcc Fe (space group Im-3m) and Ge (space group Fd-3m).", "Magnetism: antiferromagnetic, with no net moment. Spins are parallel out to 2.47 Å, and opposed in half of the Fe–Fe pairs at 4.18 Å and in half at 4.86 Å. The spins form alternating (110) layers, 4.2 Å apart. The moments within atomic spheres, whose radii are about 0.4 of each atom's shortest bond and so grow with it, are Fe ±1.43; Ge ±0.04 and 0.00 μB.", "This is the lowest state found from 17 collinear starts. On the structure relaxed from parallel spins, rougher runs with fewer k-points give the states these energies in meV per Fe, by the share of Fe–Fe pairs that are opposed: this order (none at 2.48 Å, half at 4.17 Å and all at 5.90 Å), −25; none at 2.48 Å, all at 4.17 Å and none at 5.90 Å, −23; none at 2.48 Å, 3/4 at 4.17 Å and half at 5.90 Å, −21; none at 2.48 Å, half at 4.17 Å and half at 5.90 Å, −14.6; parallel, 0; all at 2.48 Å, all at 4.17 Å and none at 5.90 Å (1.1 μB on Fe), +140. With each relaxed and with the full k-points, this state lies 23 meV per Fe below parallel spins. The list leaves out further states, from +47 up.", "Band gap (PBE): none, so it is a metal. The density of states at the Fermi level, averaged over about 0.1 eV, is 0.32 per eV per atom."]}, "run_times": {"this_calculation": ["VASP, PBE single point, 17 runs: from 20 s (6 atoms, 256 k-points, light settings) to 5.5 min (12 atoms, 128 k-points, spin-polarised, light settings) on 16 vCPUs, summing to 34 min.", "VASP, PBE single point, 4 runs (24 atoms, 64 k-points, spin-polarised, light settings): 3.1 to 4.7 min each on 32 vCPUs, summing to 16 min.", "The learned potential PET-OMat, finite-difference Hessian to precondition DFT's relaxation, 7 runs: from 8 s to 11 s (both of those: 6 atoms) on 4 vCPUs (AMD EPYC), summing to 68 s.", "VASP, PBE relaxation, 7 runs: from 66 s (6 atoms, 6×6×6 k-mesh, spin-polarised, 2 steps) to 12 min (12 atoms, 108 k-points, spin-polarised, 4 steps) on 16 vCPUs, summing to 41 min.", "VASP, PBE single point with band energies (12 atoms, 256 k-points, bands at 133 k-points, spin-polarised): 9.8 min on 16 vCPUs (AMD EPYC).", "Together these used 32 vCPU-hours."]}}